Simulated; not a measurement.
{"formula": "ZnHfCl6", "space_group": "P-31c", "property": "electric field gradients and quadrupole couplings", "method": {"name": "r²SCAN+rVV10", "program": "dft", "known_error": "In our tests on 74 crystals, 83 quadrupole couplings of various elements lay typically 10% from the measured ones, and within 25% four times in five, though small ones can be far off."}, "notes": ["The gradients are for atoms at rest. Vzz is the tensor's principal value of largest size. A coupling is the size of eQVzz/h, for the isotope's tabulated quadrupole moment Q (Stone, IAEA, INDC(NDS)-0833, 2021).", "Spin–orbit coupling is left out, which can move the gradients at and beside Hf. In our tests it moved some heavy elements' by next to nothing, and Bi's in Bi₂Se₃ by over half.", "The remaining notes are on the crystal's structure and ground state.", "The gap of a halide in r²SCAN+rVV10 is typically 25 to 35% too narrow, by our tests."], "structure": {"cell": {"a": 6.222, "c": 11.717}, "sites": [["Zn", "2a", 0, 0, 0.25], ["Hf", "2c", "1/3", "2/3", 0.25], ["Cl", "12i", 0.0202, 0.3338, 0.1301]], "relaxed_in": "r²SCAN+rVV10", "starting_structure": "a calculated one, made by putting other elements into a structure from the Materials Project or the Crystallography Open Database and relaxing it with the learned potential PET-OMat"}, "values": {"sites": {"Zn": {"Vzz_1e21_V_per_m2": -0.058, "asymmetry": 0.0, "isotope": "67Zn", "quadrupole_coupling_size_MHz": 0.171, "highest_NQR_line_MHz": 0.051}, "Hf": {"Vzz_1e21_V_per_m2": 1.32, "asymmetry": 0.0, "isotope": "177Hf", "quadrupole_coupling_size_MHz": 107, "highest_NQR_line_MHz": 23.0}, "Cl": {"Vzz_1e21_V_per_m2": -6.94, "asymmetry": 0.43, "Vzz_axis": "at 88° to its shortest bond (to Hf)", "isotope": "35Cl", "quadrupole_coupling_size_MHz": 13.7, "highest_NQR_line_MHz": 7.06}}}, "ground_state": {"method": "r²SCAN+rVV10", "program": "dft", "energy_above_hull_meV_per_atom": 0, "magnetic_order": "none"}, "notes_on_the_results": {"notes": ["By Löwdin's projections, Cl's p orbital along the axis of Vzz holds 1.88 electrons, and the two across it 1.79 each on average. These counts move charge from anions to cations, so they compare only between sites with like neighbours, and to about 0.03 electron. In our tests an imbalance of under 0.2 electron followed the gradient poorly."]}, "run_times": {"this_property": ["r²SCAN+rVV10 single point with electric field gradients (16 atoms, 144 k-points): 14 s on 16 vCPUs (Intel Xeon).", "r²SCAN+rVV10 single point (16 atoms, 144 k-points): 15 s on 16 vCPUs (Intel Xeon).", "Together these used 7.7 vCPU-minutes."]}}